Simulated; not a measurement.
{"formula": "ScNi2In", "space_group": "P6_3/mmc", "property": "plasma frequency and Fermi velocity", "method": {"name": "r²SCAN", "program": "The DFT code and BoltzTraP2 26.3.1", "known_error": "In our tests on 28 metals, its plasma frequencies missed the measured ones by 13% in the median and were mostly too high, most of all in the magnets Fe and FeSn, at 1.7 and 2.6 times the measured."}, "notes": ["BoltzTraP2 interpolated the bands from 2028 irreducible k-points. The sums over the Fermi surface are at 300 K, without spin–orbit coupling. The plasma frequency is Drude's, unscreened. All electrons are taken to have one mean free path λ, which isn't calculated. Correlations that make electrons heavier are left out."], "caution": "The crystal's structure or ground state is in some doubt; see the notes after the results.", "structure": {"cell": {"a": 4.306, "c": 7.882}, "sites": [["Sc", "2c", "1/3", "2/3", 0.25], ["Ni", "4f", "1/3", "2/3", 0.5911], ["In", "2a", 0, 0, 0]], "relaxed_in": "r²SCAN", "starting_structure": "a calculated one from the Open Quantum Materials Database"}, "values": {"plasma_frequency_eV": 4.44, "rms_fermi_velocity_1e5_m_per_s": 3.91, "resistivity_times_mean_free_path_1e-16_ohm_m2": 10.6, "lowest_plasma_frequency_eV": 4.02, "highest_plasma_frequency_eV": 4.64, "resistivity_times_mean_free_path_along_best_axis_1e-16_ohm_m2": 9.74, "resistivity_times_mean_free_path_along_worst_axis_1e-16_ohm_m2": 12.7}, "ground_state": {"method": "r²SCAN", "program": "dft", "energy_above_hull_meV_per_atom": 58, "magnetic_order": "none"}, "notes_on_the_results": {"notes": ["The plasma frequency is 4.64 eV in the ab plane and 4.02 along c, with a root mean square of 4.44. On their own k-mesh, these sums have 0.78 states per eV and atom at the Fermi level.", "The resistivity times λ is 9.74 × 10⁻¹⁶ Ω m² in the ab plane and 12.7 along c, with a harmonic mean of 10.6.", "The remaining notes are on the crystal's structure and ground state.", "Another structure of this formula, one from the Materials Project in space group Fm-3m, lies 51 meV per atom below the crystal."]}, "run_times": {"this_property": ["r²SCAN single point with band energies, 2 runs (8 atoms, 405 k-points): 7 s (bands at 64 k-points) and 27 s (bands at 135 k-points) on 4 vCPUs.", "r²SCAN single point with band energies, 8 runs (8 atoms, 405 k-points): from 11 s (bands at 336 k-points) to 18 s (bands at 320 k-points) on 16 vCPUs (Intel Xeon), summing to 1.9 min.", "BoltzTraP2, band interpolation and Boltzmann transport, 5 runs (8 atoms, 6 bands): from 3 s (64 irreducible k-points) to 36 s (2,028 irreducible k-points) on 4 vCPUs (AMD EPYC), summing to 57 s.", "Together these used 36 vCPU-minutes."]}}